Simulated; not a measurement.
{"formula": "LaVO4", "space_group": "P2_1/c", "property": "relaxed structure and formation energy", "method": {"name": "r²SCAN", "program": "dft", "known_error": "On oxides and halides in our tests, it missed measured formation enthalpies by 0.07 eV per atom and volumes by 1% on average. Its competing phases and elements may have used any of our builds. Put on one zero, their energies agreed within 0.13 meV per atom in nine of ten, but about one magnetic run in fifty ended in another state."}, "notes": ["A learned potential took the relaxation's first steps, and DFT finished it. No distortion of lower symmetry was looked for, except any that an order of spins or orbitals brings, so the crystal may be unstable against one.", "The hull is built from a list of measured and predicted phases of these elements, in the same method. Most of those were relaxed by a learned potential and then loosely by DFT, which in a few left the potential's cell as it was.", "In our tests the cohesive energies of 22 transition metals missed by 0.4 eV per atom on average, and a compound carries its elements' errors in proportion.", "A label such as O1 counts that element's sites, in the structure's order.", "The formation energy is relative to double hcp La, bcc V and O₂ molecules.", "A real form can lie above another if it is made at high pressure or temperature. DFT can also misrank two forms, as r²SCAN puts rutile above anatase, and hcp Co above bcc.", "In our tests on thirteen oxides of pentavalent V, the gap in r²SCAN was from 13% narrower than the measured one to 30% wider, and more often wider."], "structure": {"cell": {"a": 6.724, "b": 7.29, "c": 8.4, "beta": 125.73}, "sites": [["La", "4e", 0.1756, 0.1564, 0.2781], ["V", "4e", 0.3138, 0.6649, 0.1988], ["O", "4e", 0.1116, 0.6562, 0.6141], ["O", "4e", 0.1814, 0.0016, 0.7541], ["O", "4e", 0.3424, 0.6054, 0.0181], ["O", "4e", 0.391, 0.2202, 0.1183]], "relaxed_in": "r²SCAN", "before_relaxation": {"source": "a measured one from the Crystallography Open Database", "space_group": "P2_1/c", "cell": {"a": 6.725, "b": 7.283, "c": 8.399, "beta": 125.8}, "sites": [["La", "4e", 0.1726, 0.1572, 0.2762], ["V", "4e", 0.3143, 0.6648, 0.1992], ["O", "4e", 0.1102, 0.6564, 0.6143], ["O", "4e", 0.1829, 0.0021, 0.7554], ["O", "4e", 0.3413, 0.605, 0.0171], ["O", "4e", 0.3902, 0.2205, 0.1179]]}}, "values": {"formation_energy_eV_per_atom": -3.277, "energy_above_hull_meV_per_atom": 10, "cohesive_energy_eV_per_atom": 6.6, "band_gap_eV": 3.94, "gap_is_direct": false, "least_direct_gap_eV": 4.03, "density_g_per_cm3": 5.04, "volume_Å3_per_atom": 13.93, "magnetic_order": "none", "dimensions_of_bonding": 3, "is_polar": false, "nearest_neighbours_Å": {"V–O": 1.69, "La–O": 2.5}, "neighbours": {"La": "9 O at 2.50 to 2.91 Å [1 more O at 3.35 Å]", "V": "4 O at 1.69 to 1.72 Å [VO₄ tetrahedron, angles 101 to 116°]", "O1": "1 V at 1.71 Å and 3 La (1 at 2.57, 1 at 2.67 and 1 at 2.91 Å)", "O2": "1 V at 1.72 Å and 2 La at 2.50 and 2.53 Å", "O3": "1 V at 1.69 Å and 2 La at 2.51 and 2.66 Å", "O4": "1 V at 1.70 Å and 2 La at 2.50 and 2.53 Å"}, "shortest_distances_of_other_pairs_Å": {"La–V": 3.32}, "lowest_mixture_of_other_formulas": [{"formula": "LaV3O9", "space_group": "P2_1/m", "share_of_atoms": 0.523, "formation_energy_eV_per_atom": -2.836, "structure_is_from": "the Materials Project"}, {"formula": "La11V4O26", "space_group": "P-1", "share_of_atoms": 0.471, "formation_energy_eV_per_atom": -3.462, "structure_is_from": "the Materials Project"}, {"formula": "O2", "space_group": "C2/m", "share_of_atoms": 0.006, "formation_energy_eV_per_atom": -0.028, "structure_is_from": "the Materials Project"}], "energy_above_that_mixture_meV_per_atom": -162}, "measured": ["Measured at an unlisted temperature: a = 6.725 Å, b = 7.283 Å, c = 8.399 Å and β = 125.80° (Journal of Applied Crystallography, 2010; COD 2300278). The relaxed volume is 0.2% larger. In the measured cell, the relaxed fractional coordinates put every atom within 0.02 Å of its measured place.", "The measured optical gap is about 3.4 eV, from a Tauc plot that assumes an indirect gap, at room temperature, by diffuse reflectance, on a polycrystal, taken here to be of the form with space group P2_1/c (Dua et al., arXiv:2102.02442, 2021).", "The measured bulk modulus is 106 GPa, at room temperature, by x-ray diffraction under pressure (quoted by Errandonea and Garg, arXiv:1805.12418, 2018).", "The measured pressure of the first change of structure is about 12 GPa, to a monoclinic phase of the BaWO₄-II type, at room temperature, by x-ray diffraction, on a powder (Errandonea et al., arXiv:1603.07095, 2016).", "The measured highest Raman-active phonon that isn't an LO mode is 882 cm⁻¹, the highest of the Raman-active modes, at room temperature, by Raman scattering, on a single crystal (Errandonea et al., arXiv:1603.07095, 2016).", "The measured isotropic chemical shift of its V atoms is −605 ppm, relative to liquid VOCl₃ (quoted by Truflandier et al., arXiv:cond-mat/0703553, 2007).", "The measured span of the chemical-shift tensor of its V atoms is 92.8 ppm (quoted by Truflandier et al., arXiv:cond-mat/0703553, 2007).", "Measured: band gap 3.5 eV (monoclinic monazite, powder).", "Measured: band gap 3.4 eV (monoclinic monazite, powder, 300 K, diffuse reflectance).", "Measured: volume 13.91 Å³/atom (diffraction).", "Measured: volume 13.90 Å³/atom (293 K, diffraction)."], "notes_on_the_results": {"notes": ["Through its 9 O, La shares edges with 6 La and 2 V, and corners with 5 V. Through its 4 O, V shares edges with 2 La, and corners with 5 La.", "The crystal lies 10 meV per atom above another structure of this formula, one from the Materials Project in space group I4_1/amd. That structure has a formation energy of −3.287 eV per atom and 15.2 Å³ per atom, and is listed with 12 atoms in its primitive cell. On its own mesh of k-points, that structure's gap is 3.5 eV in r²SCAN. The Materials Project or the COD lists a sample in that space group.", "The relaxed crystal is itself among the listed phases, one from the Materials Project, and the Materials Project or the COD lists a sample in its space group.", "No moments survive from a start with parallel spins.", "The band gap is indirect, from the zone-boundary point k = (0.5, 0, 0) to a point near k = (0.5, 0.38, 0). The least direct gap lies at a point near k = (0.33, 0.11, 0.2). Here k is in the reciprocal axes of the conventional cell."]}, "run_times": {"relaxation_and_ground_state": ["The learned potential PET-OMat, first guess at the structure, which DFT may not use (24 atoms): 13 s on 4 vCPUs (AMD EPYC).", "r²SCAN single point, 2 runs (24 atoms): 12 s (36 k-points, spin-polarised) and 12 s (120 k-points) on 16 vCPUs (AMD EPYC).", "r²SCAN relaxation (24 atoms, 36 k-points, 6 steps): 10 s on 16 vCPUs (AMD EPYC).", "r²SCAN single point with band energies, 2 runs (24 atoms, 36 k-points): 10 s (bands at 46 k-points) and 13 s (bands at 90 k-points) on 16 vCPUs (AMD EPYC).", "Together these used 16 vCPU-minutes."]}}